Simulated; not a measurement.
{"formula": "Mg3Ga5", "space_group": "Cmcm", "property": "relaxed structure and formation energy", "method": {"name": "r²SCAN", "program": "dft", "known_error": "On alloys and other crystals with few anions or none in our tests, it missed measured formation enthalpies by 0.05 eV per atom and volumes by 1.5% on average. Its competing phases and elements may have used any of our builds. Put on one zero, their energies agreed within 0.13 meV per atom in nine of ten, but about one magnetic run in fifty ended in another state."}, "notes": ["A learned potential took the relaxation's first steps, and DFT finished it. No distortion of lower symmetry was looked for, except any that an order of spins or orbitals brings, so the crystal may be unstable against one.", "The hull is built from a list of measured and predicted phases of these elements, in the same method. Most of those were relaxed by a learned potential and then loosely by DFT, which in a few left the potential's cell as it was.", "The states at the Fermi level are averaged over about 0.1 eV.", "A label such as Mg1 counts that element's sites, in the structure's order.", "The formation energy is relative to hcp Mg and α-Ga.", "Our list of phases has no other structure of this formula, so none was compared."], "values": {"formation_energy_eV_per_atom": -0.134, "energy_above_hull_meV_per_atom": 21, "cohesive_energy_eV_per_atom": 2.55, "band_gap_eV": 0.0, "states_at_fermi_level_per_eV_per_atom": 0.22, "unenhanced_sommerfeld_coefficient_mJ_per_K2_per_mol_of_atoms": 0.51, "density_g_per_cm3": 4.6, "volume_Å3_per_atom": 19.01, "magnetic_order": "none", "dimensions_of_bonding": 3, "is_polar": false, "nearest_neighbours_Å": {"Ga–Ga": 2.53, "Mg–Ga": 2.71}, "neighbours": {"Mg1": "7 Ga (1 at 2.71, 2 at 2.87 and 4 at 3.04 Å) and 6 Mg (2 at 3.22 and 4 at 3.49 Å)", "Mg2": "10 Ga at 2.72 to 3.33 Å and 3 Mg (1 at 3.22 and 2 at 3.49 Å)", "Ga1": "2 Ga at 2.53 Å and 7 Mg (1 at 2.71 and 6 at 2.87 Å)", "Ga2": "6 Ga (4 at 2.58 to 2.66 and 2 at 3.14 Å) and 5 Mg (1 at 3.13, 2 at 3.22 and 2 at 3.33 Å)", "Ga3": "4 Ga (1 at 2.53, 2 at 2.58 and 1 at 2.66 Å) and 5 Mg (1 at 2.72, 2 at 2.88 and 2 at 3.04 Å)"}, "lowest_mixture_of_other_formulas": [{"formula": "MgGa2", "space_group": "P6_3/mmc", "share_of_atoms": 0.75, "formation_energy_eV_per_atom": -0.149, "structure_is_from": "the Materials Project"}, {"formula": "MgGa", "space_group": "Cmcm", "share_of_atoms": 0.25, "formation_energy_eV_per_atom": -0.173, "structure_is_by_analogy": true}], "energy_above_that_mixture_meV_per_atom": 21}, "structure": {"cell": {"a": 4.145, "b": 9.392, "c": 15.629}, "sites": [["Mg", "4c", 0, 0.138, 0.25], ["Mg", "8f", 0, 0.4159, 0.1296], ["Ga", "4c", 0, 0.8497, 0.25], ["Ga", "8f", 0, 0.1314, 0.0251], ["Ga", "8f", 0, 0.2956, 0.6134]], "relaxed_in": "r²SCAN", "before_relaxation": {"source": "a guess, made by putting other elements into another crystal's structure, and relaxing or resizing it with learned potentials", "space_group": "Cmcm", "cell": {"a": 4.119, "b": 9.745, "c": 14.973}, "sites": [["Mg", "4c", 0, 0.1595, 0.25], ["Mg", "8f", 0, 0.4367, 0.1227], ["Ga", "4c", 0, 0.8756, 0.25], ["Ga", "8f", 0, 0.1246, 0.0306], ["Ga", "8f", 0, 0.2767, 0.6128]]}}, "notes_on_the_results": {"notes": ["No moments survive from a start with parallel spins."]}, "run_times": {"relaxation_and_ground_state": ["The learned potential PET-MAD, first guess at the structure, which DFT may not use (16 atoms): 16 s on 4 vCPUs (AMD EPYC).", "r²SCAN single point, 2 runs (16 atoms): 14 s (120 k-points, light settings) and 25 s (40 k-points, spin-polarised) on 4 vCPUs.", "r²SCAN single point, 2 runs (16 atoms): 9 s (120 k-points, spin-polarised, light settings) and 13 s (320 k-points) on 16 vCPUs (AMD EPYC).", "r²SCAN relaxation, 2 runs (16 atoms): 18 s (320 k-points, 4 steps) and 27 s (160 k-points, 11 steps) on 16 vCPUs (AMD EPYC).", "r²SCAN single point with band energies (16 atoms, 225 k-points, bands at 169 k-points): 23 s on 16 vCPUs (AMD EPYC).", "Together these used 28 vCPU-minutes."]}}